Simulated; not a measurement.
{"formula": "ScPt2In", "space_group": "Fm-3m", "property": "vacancy", "of": {"defect": "Pt vacancy", "charge": 0}, "method": {"name": "r²SCAN supercell, relaxed in a fixed cell", "program": "dft", "known_error": "In 25 pure metals the vacancy's energy was 0.3 eV from the measured one on average and up to 1.1 eV off; no alloy or metallic compound was checked, and of magnetic compounds only two oxides, whose O vacancies were 0.3 and 0.9 eV too high."}, "notes": ["It is in a supercell of 48 atoms that repeats every 9.3 Å.", "In the compound the chemical potential of Pt is at most its element's, and wherever it is lower, the vacancy costs less by as much.", "The values leave out spin–orbit coupling.", "The remaining notes are on the crystal's structure and ground state.", "A real form can lie above another if it is made at high pressure or temperature. DFT can also misrank two forms, as r²SCAN puts rutile above anatase, and hcp Co above bcc."], "structure": {"cell": {"a": 6.547}, "sites": [["Sc", "4a", 0, 0, 0], ["Pt", "8c", 0.25, 0.25, 0.25], ["In", "4b", 0.5, 0.5, 0.5]], "relaxed_in": "r²SCAN", "starting_structure": "a calculated one from the Materials Project"}, "values": {"formation_energy_with_its_atom_put_in_its_element_eV": 0.99, "the_same_with_no_atom_moved_eV": 1.0, "element_as": "fcc Pt (space group Fm-3m)", "change_of_net_moment_muB": 0.0}, "ground_state": {"method": "r²SCAN", "program": "dft", "energy_above_hull_meV_per_atom": 12, "magnetic_order": "none"}, "notes_on_the_results": {"notes": ["Relaxing moves the nearest atoms: 4 Sc by 0.04 Å inwards on average; 4 In by between 0.11 Å inwards and 0.01 Å outwards; 6 Pt by 0.01 Å inwards on average.", "The vacancy is set against the supercell relaxed without it, which lies 0.16 eV under the undistorted crystal. A learned potential (PET-OMat) gave DFT its first guess, and found no other low minimum by pushing the atoms around this vacancy.", "The remaining notes are on the crystal's structure and ground state.", "The crystal lies 12 meV per atom above another structure of this formula, one from our own calculations in space group Pmma."]}, "run_times": {"this_property": ["The learned potential PET-OMat, relaxations of a supercell with a vacancy (47 atoms, 1 defect position): 34 s on 16 vCPUs (AMD EPYC).", "r²SCAN relaxation in a fixed cell, 2 runs (18 k-points): 36 s (48 atoms, 4 steps) and 68 s (47 atoms, 8 steps) on 16 vCPUs (AMD EPYC).", "r²SCAN single point, 6 runs: from 26 s (4 atoms, 2,304 k-points) to 1.9 min (47 atoms, 192 k-points) on 16 vCPUs (AMD EPYC), summing to 6.4 min.", "r²SCAN single point (4 atoms, 6×6×6 k-mesh): 5 s on 4 vCPUs (AMD EPYC).", "Together these used 2.3 vCPU-hours.", "Its runs, timed or not, include those on the perfect crystal, but not any shared ones behind its element's energy."]}}